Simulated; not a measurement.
{"formula": "MnAuAl2", "space_group": "P4/mmm", "property": "optical response and colour of a metal", "method": {"name": "r²SCAN", "program": "dft", "known_error": "In our tests on 21 metals, its reflectance near 633 nm missed the measured one by 4 percentage points in the median, but by 19 to 28 in copper, TiN and AuAl₂, and in an earlier test by 38 in VN."}, "notes": ["The spectrum is that of independent particles, without local fields or spin–orbit coupling. The free electrons' damping isn't calculated, but taken as 0.1 eV. The transitions between bands are smeared by 0.1 eV, and their lifetimes, which would smooth peaks and dips, are left out.", "A reflectance is a flat surface's at normal incidence, and the colour is that of its mirror reflection in daylight. They and ε are means over polarisations. The film is free-standing and has that mean ε, and the sunlight is AM1.5G. The sphere is far smaller than the wavelength, and a value for a range is a mean over photon energy. The dip is the lowest clear local minimum from 390 to 750 nm, and its place is only rough.", "r²SCAN puts the filled d bands of Au too high, so any transitions from them begin too low, in a true metal by some tenths of an eV. These are the figures of the magnetic order that is given, and can change much with that order. The plasma energy and colour can be far off if the moments are false.", "The lowest plasmon is taken as the first energy at which ε₁ rises through zero with an ε₂ under 2, or under 5 if that zero is sharp. The strongest peak of energy loss can lie far higher. Over 8 eV ε₁ often grazes zero, so the plasmon can be many eV wide, and another zero could have counted. Its energy hasn't been tested against measurement.", "The remaining notes are on the crystal's structure and ground state.", "r²SCAN can give a metal moments that are too large, or that the real one lacks, and can choose the wrong order."], "values": {"unscreened_plasma_energy_of_free_electrons_eV": 6.35, "least_unscreened_plasma_energy_over_polarisations_eV": 6.06, "polarisation_of_plasmon_and_onset": "along c", "lowest_plasmon_eV": 17.5, "interband_onset_eV": null, "reflectance_percent": {"450 nm": 45, "550 nm": 56, "633 nm": 56, "650 nm": 57}, "permittivity_at_633_nm": {"ε1": -3.6, "ε2": 18}, "dip_in_reflectance": {"wavelength_nm": 390, "reflectance_percent": 42}, "interband_ε2": {"0.5 eV": 17, "0.75 eV": 15, "1 eV": 19, "1.25 eV": 23, "1.5 eV": 23, "2 eV": 17, "3 eV": 11, "5 eV": 9.6}, "plasmonic_quality_−ε1/ε2_at_633_nm": 0.2, "colour_CIELAB": {"L*": 79, "a*": -3, "b*": 9, "C*": 9}, "sunlight_absorbed_by_an_opaque_piece_percent": 39, "daylight_through_a_10_nm_film_percent": 27, "width_of_hyperbolic_range_eV": 0.0, "absorption_of_a_small_sphere_in_water_um2_per_um3": {"400 to 700 nm": 18, "700 to 1350 nm": 5.9}, "mean_interband_ε2_from_800_to_2500_nm": 19}, "structure": {"cell": {"a": 4.01, "c": 3.718}, "sites": [["Mn", "1a", 0, 0, 0], ["Au", "1c", 0.5, 0.5, 0], ["Al", "2e", 0, 0.5, 0.5]], "relaxed_in": "r²SCAN", "starting_structure": "a calculated one from the Alexandria database"}, "ground_state": {"method": "r²SCAN", "program": "dft", "energy_above_hull_meV_per_atom": 68, "magnetic_order": "ferromagnetic"}, "notes_on_the_results": {"notes": ["The free electrons' plasma energy is 6.35 eV (6.1 across c and 6.9 along c). The plasmon is given for light polarised along c, where the crystal conducts best. That polarisation's ε₁ first rises through zero at 3.03 eV, but with an ε₂ of 11 that is too damped to count as a plasmon. The lowest zero that is sharp, or has little loss, is the plasmon at 17.50 eV.", "Up to 8 eV, the mean ε₂ of the transitions between bands has a local peak of 24 at 1.4 eV. For light polarised along c, the ε₂ of the transitions between bands is already over 1 at 0.3 eV, the lowest energy that is looked at, so no onset is given. A clear window, in which it stays under 1 just above the plasmon, is looked for only where the plasmon lies under 5 eV.", "At 633 nm, depending on the polarisation, it reflects 55% across c and 58% along c, a contrast of 3 points.", "The absorption of a small sphere of it in water has no strong, clear peak between 0.5 and 5 eV, but rises to 55 μm² per μm³ by 5 eV. The sphere's plasmon needs ε₁ near −3.5 and a small ε₂.", "From 2.69 eV to 3.02 eV, ε₁ is negative for one polarisation and positive for another, and that is the widest of several such stretches. But to count as hyperbolic it has to be larger in size than ε₂ in both, and no such range is 0.05 eV wide. Within that stretch it comes nearest at 2.91 eV, where ε is 0.95 + 12i across c and −0.96 + 12i along c."]}, "run_times": {"this_property": ["r²SCAN single point with independent-particle optics (4 atoms, 3,456 k-points, 47 bands, k·p interpolation between the k-points, spin-polarised): 1.7 min on 4 vCPUs (AMD EPYC)."]}}